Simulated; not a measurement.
{"formula": "AsF5", "space_group": "I4/m", "property": "point defect", "of": {"defect": "F vacancy", "site_is_one_of": [["F", "2b", 0, 0, 0.5], ["F", "8h", 0.0713, 0.2632, 0]]}, "method": {"name": "HSE06 supercell at one k-point, with the atoms held where r²SCAN+rVV10 left them after a search in PBEsol, and corrected for its size", "program": "VASP 6.6.1, with our DFT code for the band gap and the permittivities, and pydefect 0.10.1 for the correction", "known_error": "Seven anion vacancies' levels were 0.5 eV from measured ones on average."}, "notes": ["The remaining notes are on the crystal's structure and ground state.", "The gap of a halide in r²SCAN+rVV10 is typically 25 to 35% too narrow, by our tests."], "caution": "Some of these results are doubtful; see the notes after them.", "structure": {"cell": {"a": 6.21, "c": 3.782}, "sites": [["As", "2a", 0, 0, 0], ["F", "2b", 0, 0, 0.5], ["F", "8h", 0.0713, 0.2632, 0]], "relaxed_in": "r²SCAN+rVV10", "starting_structure": "a calculated one from the Alexandria database"}, "values": {"host_band_gap_eV": 6.72, "stable_charges": [1, 0, -1], "transition_levels": [{"charges": "+1/0", "above_valence_band_eV": 4.37, "below_conduction_band_eV": 2.35}, {"charges": "0/-1", "above_valence_band_eV": 4.47, "below_conduction_band_eV": 2.25}]}, "ground_state": {"method": "r²SCAN+rVV10", "program": "our DFT code", "energy_above_hull_meV_per_atom": 25, "magnetic_order": "none"}, "notes_on_the_results": {"notes": ["By its imaginary polar vibration the perfect crystal would distort at 0 K, and these numbers are for the undistorted form.", "Charges from +1 to −1 were calculated, in a supercell of 60 atoms whose images lie 9.6 Å apart. There, at one mean-value k-point, away from Γ, VASP relaxed six defect structures with PBEsol, and then, with r²SCAN+rVV10, the best at each charge that the defect held. A relaxation stops, often at its first step in the second functional, once it is predicted to gain under 4 meV more in the first or 8 meV in the second, and that gain is counted. One that runs out of steps may have up to 50 meV left. The size correction (after Kumagai and Oba) uses a static permittivity taken as 3 to over 200 by axis. In our DFT code's perturbation theory with r²SCAN a polar vibration is imaginary, at 101i cm⁻¹, so the crystal has no static permittivity of its own, and that vibration is taken as real and very soft.", "VASP then ran HSE06 on three of the defect's structures and on the perfect cell, with the atoms held. Those are the states that were stable in r²SCAN or might become so, and the hybrid hasn't tested any other charge. The valence-band top is the perfect cell's highest level, moved by r²SCAN's step from its k-point to the true top, and the gap of 6.7 eV is HSE06's by our DFT code.", "As the Fermi level rises through the gap, the defect's charge goes from +1 to 0, then −1. (+1/0) lies 4.37 eV above the valence-band top and 2.35 eV below the conduction-band bottom. (0/−1) lies 4.47 eV above the valence-band top and 2.25 eV below the conduction-band bottom.", "Counting from the valence-band top, the study from r²SCAN+rVV10's energies, in the same gap, has (+1/0) at 4.26 eV; (0/−1) at 4.52 eV.", "At a charge of +1, its nearest As (at first 1.69 Å away) moves about 0.4 Å outwards. At a charge of 0, with one unpaired electron and 87% of the atoms' spin on one As and two F, its nearest As (at first 1.69 Å away) moves about 0.1 Å outwards. At a charge of −1, its nearest As (at first 1.69 Å away) moves about 0.25 Å inwards.", "It didn't settle on every site, so a lower one may have been missed.", "The charge 0 is stable by only 0.05 eV, which is within this method's error, so it may not be stable at all. HSE06 often makes so wide a gap too narrow, by a few tenths of an eV or, in the widest, by over 2 eV, so levels may lie further from one edge or both than is given, and one just inside the true gap may be missed.", "The remaining notes are on the crystal's structure and ground state.", "The crystal lies 25 meV per atom above another structure of this formula, a measured one (COD 1540289) in space group P6_3/mmc, made of separate AsF₅ molecules."]}, "run_times": {"this_property": ["Our DFT code, r²SCAN single point, 2 runs (6 atoms): 4 s (160 k-points) and 8 s (500 k-points) on 4 vCPUs (Intel Xeon).", "Our DFT code, r²SCAN single point with band energies, 3 runs (6 atoms): from 5 s (160 k-points, bands at 16 k-points) to 9 s (160 k-points, bands at 113 k-points) on 4 vCPUs (Intel Xeon), summing to 22 s.", "Our DFT code, HSE06 single point with band energies (6 atoms, 81 k-points, bands at 1 k-point): 7 s on 16 vCPUs (AMD EPYC).", "Our DFT code, r²SCAN DFPT Γ-point phonons, permittivity and Born charges with their ground state (6 atoms, 160 k-points, further k-points of its own for the field's response): 10 s on 16 vCPUs (AMD EPYC).", "pydefect, finite-size charge corrections, 7 runs: 3 to 8 s each on 4 vCPUs, summing to 33 s.", "Its runs, timed or not, include those on the perfect crystal, and the semilocal search for the defect's structures."]}}